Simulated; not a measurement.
{"formula": "C10H14Cl6N4Sn", "space_group": "P-1", "property": "refractive index and optical absorption", "method": {"name": "r²SCAN+rVV10 by independent particles, moved to HSE06's gap, without excitons, local fields, phonons or spin–orbit coupling", "program": "dft", "known_error": "In our tests on three crystals of molecules or rare-gas atoms the refractive index was 6 to 9% too high, partly because their relaxed cells are denser than the measured ones."}, "notes": ["Local fields, which are strong in a molecule or a molecular ion, would lower the index most along its bonds, and can halve the birefringence.", "The onsets rest on HSE06's gap, which is too narrow in such crystals, and leave out excitons, which lower a real edge and so take back much of that error, or reverse it. In our two tests, that gap lay 0.3 and 0.4 eV above the measured edge of absorption.", "The remaining notes are on the crystal's structure and ground state.", "In a crystal of molecules, the gap in r²SCAN+rVV10 was typically 35 to 45% narrower than by G₀W₀ in our tests."], "caution": "Some of these results are doubtful; see the notes after them.", "structure": {"cell": {"a": 7.003, "b": 8.198, "c": 8.203, "alpha": 90.01, "beta": 87.67, "gamma": 66.37}, "sites": [["Sn", "1a", 0, 0, 0], ["C", "2i", 0.1997, 0.5057, 0.5922], ["C", "2i", 0.2387, 0.4126, 0.7337], ["C", "2i", 0.3212, 0.4276, 0.4485], ["C", "2i", 0.482, 0.2554, 0.4596], ["C", "2i", 0.484, 0.8285, 0.3943], ["N", "2i", 0.2878, 0.5119, 0.3069], ["N", "2i", 0.3944, 0.2493, 0.739], ["H", "2i", 0.0772, 0.6386, 0.5921], ["H", "2i", 0.1497, 0.4645, 0.8467], ["H", "2i", 0.1816, 0.639, 0.2983], ["H", "2i", 0.3811, 0.4555, 0.2076], ["H", "2i", 0.3604, 0.958, 0.3771], ["H", "2i", 0.4179, 0.1833, 0.8464], ["H", "2i", 0.4186, 0.8083, 0.6462], ["Cl", "2i", 0.0457, 0.066, 0.7129], ["Cl", "2i", 0.2165, 0.1554, 0.0881], ["Cl", "2i", 0.3105, 0.7215, 0.9696]], "relaxed_in": "r²SCAN+rVV10", "starting_structure": "a measured one from the Crystallography Open Database"}, "values": {"refractive_index_at_long_wavelengths": 1.79, "electronic_permittivity": 3.2, "refractive_index_at_589_nm": 1.84, "refractive_index_at_589_nm_by_polarisation": {"at 29° from a": 1.66, "at 61° from b": 1.84, "at 30° from c": 2.0}, "birefringence_at_long_wavelengths": 0.296, "birefringence_at_589_nm": 0.339, "abbe_number": 23, "onset_of_direct_absorption_at_1_per_μm_eV": 4.48, "onset_above_band_gap_eV": 1.0, "onset_of_direct_absorption_at_10_per_μm_eV": 4.73, "direct_absorption_at_589_nm_per_μm": 0, "efficiency_of_an_ideal_solar_cell_0.5_μm_thick_by_direct_absorption_percent": 0.3}, "ground_state": {"method": "r²SCAN+rVV10", "program": "dft", "energy_above_hull_meV_per_atom": 147, "magnetic_order": "none"}, "notes_on_the_results": {"notes": ["Every transition is moved up by 0.78 eV, which makes the least direct gap 3.52 eV, as in HSE06. The band gap in HSE06 is 3.48 eV, and without phonons nothing is absorbed between the two.", "The transition across r²SCAN+rVV10's least direct gap, at Γ, is forbidden or nearly so: its Kane energy 2|p|²/m is under 0.01 eV. The first transition at that point whose mean Kane energy is 1 eV or more lies 1.29 eV higher.", "Direct absorption that is under 1 per μm, but can still matter in a thick piece, begins at the least direct gap of 3.52 eV.", "Some polarisation reaches 1 per μm at 3.70 eV, but from 3.85 to 4.43 eV none does, and only at 4.63 eV do they all. The first polarisation lies at 5° from c and the last at 36° from c, 37° apart. In between, the strongest absorption falls back to 0.00 per μm, at 4.24 eV.", "Up to 11 eV, the mean ε₂, smoothed by 0.1 eV, has peaks of 4.7 at 4.9 eV, 1.7 at 5.9 eV, 2.5 at 7.3 eV and 3.2 at 9.1 eV.", "A weaker band lies below the main absorption, and the onset at 1 per μm may be either's.", "The remaining notes are on the crystal's structure and ground state.", "Its volume ends 5% smaller than in the measured structure from which it began. The calculation leaves out thermal and zero-point expansion."]}, "run_times": {"this_property": ["HSE06 single point with band energies (35 atoms, 24 k-points, bands at 4 k-points): 34 s on 32 vCPUs (Intel Xeon).", "r²SCAN+rVV10 single point with independent-particle optics (35 atoms, 48 k-points, 162 bands, k·p interpolation between the k-points): 35 s on 16 vCPUs (Intel Xeon).", "r²SCAN+rVV10 single point with independent-particle optics (35 atoms, 48 k-points, 1 k-point for the optics, 53 empty bands): 41 s on 16 vCPUs (Intel Xeon).", "Together these used 38 vCPU-minutes."]}}